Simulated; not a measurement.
{"formula": "Ta6Cr7", "space_group": "R-3m", "property": "orbital make-up of the electronic states", "method": {"name": "r²SCAN, with Löwdin's projections of the states", "program": "our DFT code", "known_error": "In our tests on 61 crystals, our DFT code and VASP agreed within 0.05 eV on a centre and 1 point on a share nine times in ten, but another choice of orbitals often changes a share by 10 to 60% of itself, and typically moves a centre by 0.1 eV, or by 0.3 for an early metal's d and 0.7 for a metal's p."}, "notes": ["Our DFT code projects the states on free atoms' orbitals, made orthogonal by Löwdin's method, and our own script averages over energy, so counts and shares are approximate.", "A shell's centre is the mean energy of the middle 80% of its filled states, over all its element's atoms, and its marks are the means around their 10% and 90% points. Its count includes its share of the bonds, so a formally empty shell has one too.", "Energies are from the Fermi level, and states are counted down to −17 eV. A shell may have gaps between its marks, so its centre is a mean and needn't be a level. Weight in a distant band can pull a mark far out, and the centre too.", "Densities of states are of both spins, and are converged to about 5%, except beside narrow peaks and in dips. Those at the Fermi level are averaged over about 0.1 eV, so beside a steep edge they take in its tail.", "The rest of the states lies in shells that aren't named, such as most elements' outer s, or in no orbital, as between the atoms. Most metals' empty p shells aren't projected on, so their neighbours' counts and shares take in part of that weight.", "These states are calculated without spin–orbit coupling, which would split Ta 5d.", "The remaining notes are on the crystal's structure and ground state.", "r²SCAN puts the magnetic metals Cr, Fe and Co too low in energy beside many of their compounds, so one that has been made can seem unstable, most of all where that element is among its competing phases."], "structure": {"cell": {"a": 4.879, "c": 27.536}, "sites": [["Ta", "6c", 0, 0, 0.1672], ["Ta", "6c", 0, 0, 0.3501], ["Ta", "6c", 0, 0, 0.4521], ["Cr", "3a", 0, 0, 0], ["Cr", "18h", 0.1649, 0.8351, 0.7401]], "relaxed_in": "r²SCAN", "starting_structure": "a calculated one from the Open Quantum Materials Database"}, "values": {"filled_shells": {"Ta 5d": {"electrons_per_atom": 3.9, "centre_eV": -2.23, "lower_mark_eV": -4.2, "upper_mark_eV": -0.7}, "Cr 3d": {"electrons_per_atom": 5.2, "centre_eV": -1.93, "lower_mark_eV": -3.8, "upper_mark_eV": -0.6}}, "states_at_the_fermi_level_per_eV_per_atom": 0.79, "mean_states_per_eV_per_atom_in_ranges_from_the_fermi_level": {"−1.5 to 0 eV": 1.08, "−0.3 to 0 eV": 0.74, "0 to 0.3 eV": 0.79, "0 to 1.5 eV": 1.07}, "shares_at_the_fermi_level_percent": {"Cr 3d": 61, "Ta 5d": 30, "the rest": 9}, "states_at_the_fermi_level_per_eV_per_atom_of_its_element": {"Ta 5d": 0.52, "Cr 3d": 0.89}}, "ground_state": {"method": "r²SCAN", "program": "our DFT code", "energy_above_hull_meV_per_atom": 63, "magnetic_order": "none"}, "notes_on_the_results": {"notes": ["Within 1.5 eV of the Fermi level the density of states, per eV and atom and averaged over about 0.1 eV, is highest (2.05) at the lower end of that range. Within 1.5 eV of the Fermi level it is lowest (0.53) at −0.30 eV."]}, "run_times": {"this_property": ["Our DFT code, r²SCAN single point with density of states (13 atoms, 9×9×9 k-mesh, 16×16×16 k-mesh for the density of states): 68 s on 16 vCPUs (AMD EPYC)."]}}